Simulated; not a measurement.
{"formula": "CdSiP2", "space_group": "I-42d", "property": "barrier to an ion's migration", "of": {"ion": "Cd", "charge": 2, "mechanism": "vacancy", "path": "the easiest"}, "method": {"name": "r²SCAN in a supercell, on paths from nudged elastic bands in the learned potential PET-MAD", "program": "The DFT code, with UPET 0.3.1 and ASE 3.30 for the paths", "known_error": "For doubly charged ions in crystals without moments we have compared only four barriers with measurements, which plain r²SCAN missed by 0.1 to 0.3 eV, three of them too low."}, "notes": ["The barrier is the least energy, above the lowest form of one isolated vacancy, at which the hops that were found join into an endless path. The energy to make the vacancy, its binding to other defects, and zero-point motion are left out.", "The supercell has 64 atoms and repeats every 11.4 Å, with the crystal's lattice held. The vacancy is made by removing Cd²⁺, against a uniform background charge, so no polaron goes with it.", "The potential's own figures, the neighbours at the saddle and the size corrections come from structures that the learned potential PET-MAD relaxed and DFT didn't. The potential was trained on r²SCAN, and has no notion of charge.", "Each energy has its own size correction, for the strain between the defect and its periodic copies, which the potential finds in a cell of 320 atoms. By a sum over point charges, the charge's interaction with its copies makes the barrier too high by about 0.6 eV divided by the static permittivity, which wasn't calculated.", "The search follows a limited number of forms and hops, and can miss a lower path.", "Fixed settings of the search for hops, unless a run says otherwise: BFGS relaxes the defect's forms to 0.015 eV/Å or for 150 steps, whichever comes first. Each hop is first relaxed halfway along, in up to 5 of the roomiest ways past the atoms in between. Only hops that may bear on a barrier, and a few more, get a band, by one of those ways. Another way gets one only if its middle lies below that band's top, so a lower way can be missed. A band starts with 5 to 9 images between its ends, and has springs of 1 eV/Å² and the improved tangent. FIRE moves it to 0.3 eV/Å or for 25 steps, and then, with its top image climbing and looser limits for the others, to 0.04 eV/Å or for 80 steps. A band that passes a resting place is split there. A top image that hasn't settled is then moved on its own, by BFGS. A hop is given up if its ends relax to other places, if over 0.12 eV/Å is left on its top image, or if an atom jumps over 2.2 Å between images. In a larger cell BFGS relaxes each form and saddle to 0.01 eV/Å or for 110 steps, with a saddle kept from moving along its band. Any band still running 120 minutes into the search is stopped, and so is any relaxation at 180 minutes.", "Fixed settings of DFT's correction of a hop: it takes up to 10 quasi-Newton steps, which start from the potential's force constants and move no atom over 0.2 Å. They end once the next is predicted to change the energy by under 0.02 eV, or 0.06 after the last that is allowed, and that change is added. A saddle whose first forces reach 0.15 eV/Å (rms) is also tested by a step off it, if any step is left.", "The remaining notes are on the crystal's structure and ground state.", "The gap in r²SCAN is typically 20 to 30% too narrow, by our tests."], "caution": "Some of these results are doubtful; see the notes after them.", "structure": {"cell": {"a": 5.694, "c": 10.482}, "sites": [["Cd", "4a", 0, 0, 0], ["Si", "4b", 0, 0, 0.5], ["P", "8d", 0.2962, 0.25, 0.125]], "relaxed_in": "r²SCAN", "starting_structure": "a calculated one from the Open Quantum Materials Database"}, "values": {"barrier_eV": 0.77, "path_crosses_the_crystal": "in all three directions", "hops_calculated_in_DFT": [{"between": "two Cd sites", "length_Å": 3.87, "direction": "along ⟨201⟩", "saddle_above_the_lowest_form_eV": 0.77}], "neighbours_of_the_moving_ion": {"at_the_limiting_saddle": "3 P at 2.42 to 2.64 Å, 2 more P at 2.94 to 2.98 Å and 2 Si at 3.17 Å", "nearest_other_atom_there": "P at 3.60 Å", "nearest_P_there_had_they_not_moved": "2.17 to 2.81 Å", "nearest_P_when_it_is_on_its_lattice_site": "4 at 2.57 Å"}, "size_correction_in_the_barrier_eV": -0.04, "by_the_learned_potential_alone": {"barrier_eV": 0.78, "energies_along_the_limiting_hop_without_size_correction_eV": [0.01, 0.16, 0.47, 0.7, 0.82, 0.67, 0.44, 0.15, 0.0], "limiting_hop_bows_by_Å": 0.5}}, "ground_state": {"method": "r²SCAN", "program": "dft", "energy_above_hull_meV_per_atom": 0, "magnetic_order": "none"}, "notes_on_the_results": {"notes": ["For the vacancy and the saddle, DFT's energy is that of a structure which the potential relaxed and DFT didn't, since DFT's forces on it were already small.", "On the potential's vacancy and saddle, r²SCAN found forces of 0.06 eV/Å (rms), for which the change from relaxing, under 0.02 eV, was only estimated.", "In the supercell the potential has 0.82 eV for the saddle that limits its own easiest path, and on the same structures, with no atom moved, a second potential, PET-OMat, has 0.81 eV."]}, "run_times": {"this_property": ["The learned potential PET-MAD, relaxations and nudged elastic bands for a vacancy's hops, then single points of the smaller cell in PET-OMat (63 atoms, at least 1 path, minima and saddles relaxed again with 319 atoms): 94 s on 16 vCPUs (AMD EPYC).", "The learned potential PET-MAD, finite-difference Hessian to precondition DFT's steps, 2 runs (63 atoms): 49 to 58 s each on 4 vCPUs (AMD EPYC).", "r²SCAN single point, 2 runs (63 atoms, 1 k-point, charged cell): 24 s each on 4 vCPUs (AMD EPYC).", "Together these used 35 vCPU-minutes."]}}